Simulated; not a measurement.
{"formula": "Mg2Al2Se3S2", "space_group": "P-3m1", "property": "lattice thermal conductivity", "of": {"temperature_K": 600}, "method": {"name": "the phonons' Boltzmann equation with three-phonon, four-phonon and isotope scattering, and wave-like tunnelling between branches, on forces from r²SCAN+rVV10", "program": "The DFT code, phono3py 4.13 and FourPhonon 1.3, with our own scripts for the force constants", "known_error": "In our test of r²SCAN+rVV10 near 300 K on 14 crystals of layers or chains, and none of molecules, it was typically a factor of 1.4 from the measured value, and mostly too high."}, "notes": ["The crystal is taken as perfectly ordered, and any mixing of its elements on one kind of site, as in a solid solution, would usually lower the conductivity, and greatly if their masses differ widely.", "The conductivity is a mean over directions, for the perfect lattice as it is at 0 K, whether or not that survives to this temperature.", "The force constants were fitted to the forces in 100 randomly displaced supercells, with Born charges found by perturbation theory with r²SCAN.", "The strongest bonds set the cubic forces' share, which says little of a loosely held atom.", "The carriers' medians are weighted by the heat that each mode carries, and that of the free path needn't be the product of the other two. These medians follow whichever modes still carry the heat, so more scattering can raise them.", "Branches are counted from the lowest at each wavevector.", "The phonons' mesh has 867 wavevectors, and a listed mode's share of the heat is that of all its equivalent wavevectors together. The modes nearest Γ also stand for the longer waves that the mesh misses, so their shares, and those of the lowest frequencies, depend on the mesh.", "Tunnelling between branches is in the conductivity, and is left out of the shares of the heat and of the medians.", "An element's sites are numbered in the order in which the structure lists them.", "Wavevectors q are in the reciprocal axes of the conventional cell.", "The remaining notes are on the crystal's structure and ground state.", "The gap in r²SCAN+rVV10 is typically 20 to 30% too narrow, by our tests."], "caution": "Some of these results are doubtful; see the notes after them.", "structure": {"cell": {"a": 3.814, "c": 15.684}, "sites": [["Mg", "2d", "1/3", "2/3", 0.1021], ["Al", "2d", "1/3", "2/3", 0.6762], ["Se", "1a", 0, 0, 0], ["Se", "2d", "1/3", "2/3", 0.3925], ["S", "2d", "1/3", "2/3", 0.8142]], "relaxed_in": "r²SCAN+rVV10", "starting_structure": "a calculated one, made by putting other elements into a structure from the Materials Project or the Crystallography Open Database and relaxing it with the learned potential PET-OMat"}, "values": {"conductivity_W_per_m_K": 4.0, "conductivity_by_axis_W_per_m_K": {"a": 5.6, "b": 5.6, "c": null}, "isotopically_pure_conductivity_W_per_m_K": 4.1, "conductivity_in_100_nm_grains_W_per_m_K": 3.1, "frequency_below_which_heat_is_carried_in_100_nm_grains_cm-1": {"50%": 86, "90%": 134}, "percent_of_heat_by_the_lowest_three_branches_in_100_nm_grains": 43, "lattice_thermal_diffusivity_mm2_per_s": 2.2, "isochoric_heat_capacity_MJ_per_m3_K": 1.83, "heat_carriers": {"median_free_path_nm": 17, "median_speed_km_per_s": 2.6, "median_lifetime_ps": 6.6, "percent_of_heat_capacity_that_carries_half_the_heat": 2.2}, "frequency_below_which_heat_is_carried_cm-1": {"50%": 73, "90%": 127}, "percent_of_heat_by_frequency_cm-1": {"0 to 20": 7, "20 to 40": 21, "40 to 60": 13, "60 to 80": 14, "80 to 100": 20, "100 to 120": 12, "120 to 140": 6, "140 to 160": 2, "over 160": 5}, "percent_of_heat_by_branch": {"1": 15, "2": 18, "3": 17, "4": 13, "5": 7, "6": 9, "7 to 27": 21}, "modes_that_carry_the_most_heat": [{"branch": 3, "at": "q = (1/17, 0, 0)", "equivalent_wavevectors": 6, "frequency_cm-1": 34, "speed_km_per_s": 5.5, "lifetime_ps": 23, "percent_of_heat": 4.3}, {"branch": 2, "at": "q = (1/17, 0, 0)", "equivalent_wavevectors": 6, "frequency_cm-1": 19, "speed_km_per_s": 3.2, "lifetime_ps": 56, "percent_of_heat": 3.5}, {"branch": 1, "at": "q = (1/17, 0, 0)", "equivalent_wavevectors": 6, "frequency_cm-1": 14, "speed_km_per_s": 2.6, "lifetime_ps": 62, "percent_of_heat": 2.9}, {"branch": 3, "at": "q = (1/17, 0, 1/3)", "equivalent_wavevectors": 6, "frequency_cm-1": 36, "speed_km_per_s": 4.5, "lifetime_ps": 18, "percent_of_heat": 2.5}, {"branch": 4, "at": "q = (1/17, 1/17, 1/3)", "equivalent_wavevectors": 12, "frequency_cm-1": 55, "speed_km_per_s": 3.3, "lifetime_ps": 22, "percent_of_heat": 2.5}, {"branch": 3, "at": "q = (0, 1/17, 1/3)", "equivalent_wavevectors": 6, "frequency_cm-1": 36, "speed_km_per_s": 4.5, "lifetime_ps": 16, "percent_of_heat": 2.2}, {"branch": 1, "at": "q = (0, 1/17, 1/3)", "equivalent_wavevectors": 6, "frequency_cm-1": 24, "speed_km_per_s": 2.7, "lifetime_ps": 39, "percent_of_heat": 2.1}, {"branch": 2, "at": "q = (1/17, 1/17, 1/3)", "equivalent_wavevectors": 12, "frequency_cm-1": 37, "speed_km_per_s": 3.2, "lifetime_ps": 14, "percent_of_heat": 1.5}], "heat_capacity_weighted_anharmonic_linewidth_percent_of_frequency": 3.9, "cubic_forces_at_classical_thermal_displacements_percent_of_harmonic": 27, "four_phonon_percent_of_heat_carrying_phonons_scattering": 12, "tunnelling_percent_of_conductivity": 5}, "ground_state": {"method": "r²SCAN+rVV10", "program": "dft", "energy_above_hull_meV_per_atom": 1, "magnetic_order": "none"}, "notes_on_the_results": {"notes": ["The lowest value by direction isn't settled, since much of it is tunnelling between modes, which this method overestimates across weakly bound layers or chains. So only the highest counts as a value.", "The conductivity would be 14% higher without four-phonon scattering, and 4% lower in the relaxation-time approximation.", "Our own correction for the longest sound waves, which phono3py's mesh samples poorly, gives 9% of the conductivity.", "The grains' walls are taken to scatter every phonon. The conductivity in grains includes 0.22 W/(m K) of tunnelling, which was calculated again with the walls' scattering added to the modes' widths.", "Tunnelling isn't calculated again for the mean values without four-phonon scattering and with one isotope of each element, but is held at 0.22 W/(m K).", "By the fitted force constants, the lowest optical mode at Γ is 40 cm⁻¹, moving the atoms mostly perpendicular to c, with 72% of its kinetic energy on Se (72% on Se2) and 24% on Al; and the lowest mode of the waves that double the cell, at A, is 16 cm⁻¹, moving the atoms mostly perpendicular to c, with 57% of its kinetic energy on Se (34% on Se2 and 23% on Se1), 18% on S, 14% on Mg and 12% on Al. Under 40 cm⁻¹ the fit can be off by tens of cm⁻¹, and can hide a weak instability. A mode can be low because its atoms are heavy, so these shares needn't show which atom is held most loosely.", "A separate calculation of its harmonic spectrum, by frozen waves, found no imaginary mode at its own wavevectors."]}, "run_times": {"this_property": ["Drawing of randomly displaced supercells: 1 s on 4 vCPUs (AMD EPYC).", "r²SCAN+rVV10 single point, 86 runs: from 6 s (45 atoms, 5 k-points) to 21 s (45 atoms, 24 k-points) on 16 vCPUs (AMD EPYC), summing to 14 min.", "r²SCAN+rVV10 single point, 18 runs (27 atoms): from 14 s to 27 s (both of those: 9 k-points) on 4 vCPUs (AMD EPYC), summing to 5.1 min.", "r²SCAN DFPT permittivity and Born charges with their ground state (9 atoms, 98 k-points, further k-points of its own for the field's response): 47 s on 4 vCPUs (Intel Xeon 6975P-C).", "phono3py and FourPhonon, phonon Boltzmann transport with three-phonon scattering and randomly sampled four-phonon processes, after a fit of force constants to given forces (9 atoms, 867 three-phonon q-points): 2.7 min on 16 vCPUs (AMD EPYC).", "Together these used 4.9 vCPU-hours."]}}